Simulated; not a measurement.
{"formula": "Rb2CuCl3F", "space_group": "Amm2", "property": "band gap", "method": {"name": "HSE06, without phonons or spin–orbit coupling", "program": "dft", "known_error": "In our tests on 44 magnetic insulators of 3d metals, HSE06 missed the measured gap, mostly an edge of absorption, by 0.7 eV on average, and was usually too wide."}, "notes": ["Whether the gap is direct is judged in the zone of the magnetic cell, which is twice as large as the crystal's primitive cell and folds its bands.", "Excitations within a partly filled d shell can absorb light far below this gap.", "The remaining notes are on the crystal's structure and ground state.", "A non-collinear magnetic order, of which none was calculated, may be lower.", "r²SCAN+rVV10 can choose the wrong magnetic order, or give one to a crystal that really has none."], "values": {"band_gap_eV": 3.26, "gap_type": "indirect", "least_direct_gap_eV": 3.36, "sizes_of_the_largest_moments_within_atomic_spheres_μB": {"Cu": 0.67}}, "structure": {"cell": {"a": 4.007, "b": 9.118, "c": 10.505}, "sites": [["Rb", "4d", 0, 0.2165, 0], ["Cu", "2b", 0.5, 0, 0.2536], ["Cl", "2b", 0.5, 0, 0.4664], ["Cl", "4e", 0.5, 0.2484, 0.2481], ["F", "2b", 0.5, 0, 0.0719]], "relaxed_in": "r²SCAN+rVV10", "starting_structure": "a calculated one, made by putting other elements into a structure from the Materials Project or the Crystallography Open Database and relaxing it with the learned potential PET-OMat"}, "ground_state": {"method": "r²SCAN+rVV10", "program": "dft", "energy_above_hull_meV_per_atom": 50, "band_gap_eV": 1.45, "magnetic_order": "antiferromagnetic"}, "run_times": {"this_property": ["HSE06 single point with band energies (14 atoms, 3×3×3 k-mesh, bands at 7 k-points, spin-polarised): 77 s on 16 vCPUs (Intel Xeon)."]}}